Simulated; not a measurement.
{"formula": "Hf2Co2Cu", "space_group": "Immm", "property": "altermagnetism and spin splitting", "method": {"name": "r²SCAN", "program": "dft", "known_error": "Its classing of a given order agreed with a second analysis for all 137 antiferromagnets in our tests, so it is as sure as the calculated order and structure."}, "notes": ["The values leave out spin–orbit coupling.", "The remaining notes are on the crystal's structure and ground state.", "r²SCAN puts the magnetic metals Cr, Fe and Co too low in energy beside many of their compounds, so one that has been made can seem unstable, most of all where that element is among its competing phases.", "r²SCAN can give a metal moments that are too large, or that the real one lacks, and can choose the wrong order."], "values": {"is_altermagnet": false, "largest_spin_moment_within_a_sphere_μB": 0.81}, "structure": {"cell": {"a": 4.028, "b": 5.079, "c": 7.352}, "sites": [["Hf", "4i", 0, 0, 0.2896], ["Co", "4g", 0, 0.2836, 0], ["Cu", "2b", 0, 0.5, 0.5]], "relaxed_in": "r²SCAN", "starting_structure": "a calculated one from the Alexandria database"}, "ground_state": {"method": "r²SCAN", "program": "dft", "energy_above_hull_meV_per_atom": 118, "magnetic_order": "antiferromagnetic"}, "notes_on_the_results": {"notes": ["In the calculated order, spins are parallel out to 4.03 Å, and opposed in all of the Co–Co pairs at 4.21 Å and in none at 4.59 Å. The real crystal's pattern can be another.", "It isn't an altermagnet, since a translation takes one spin's atoms to the other's, which makes the two spins' bands the same at every k-point. None of the orders that were searched is one."]}}